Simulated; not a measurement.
{"formula": "Zr2Ir3PtSi4", "space_group": "P-4m2", "property": "optical response and colour of a metal", "method": {"name": "r²SCAN", "program": "dft", "known_error": "In our tests on 21 metals, its reflectance near 633 nm missed the measured one by 4 percentage points in the median, but by 19 to 28 in copper, TiN and AuAl₂, and in an earlier test by 38 in VN."}, "notes": ["The spectrum is that of independent particles, without local fields or spin–orbit coupling. The free electrons' damping isn't calculated, but taken as 0.1 eV. The transitions between bands are smeared by 0.1 eV, and their lifetimes, which would smooth peaks and dips, are left out.", "A reflectance is a flat surface's at normal incidence, and the colour is that of its mirror reflection in daylight. They and ε are means over polarisations. The film is free-standing and has that mean ε, and the sunlight is AM1.5G. The sphere is far smaller than the wavelength, and a value for a range is a mean over photon energy.", "The lowest plasmon is taken as the first energy at which ε₁ rises through zero with an ε₂ under 2, or under 5 if that zero is sharp. The strongest peak of energy loss can lie far higher. Over 8 eV ε₁ often grazes zero, so the plasmon can be many eV wide, and another zero could have counted. Its energy hasn't been tested against measurement."], "values": {"unscreened_plasma_energy_of_free_electrons_eV": 3.86, "least_unscreened_plasma_energy_over_polarisations_eV": 3.22, "polarisation_of_plasmon_and_onset": "across c", "lowest_plasmon_eV": 21.64, "interband_onset_eV": null, "reflectance_percent": {"450 nm": 48, "550 nm": 47, "633 nm": 52, "650 nm": 53}, "permittivity_at_633_nm": {"ε1": 2.0, "ε2": 19}, "interband_ε2": {"0.5 eV": 36, "0.75 eV": 26, "1 eV": 22, "1.25 eV": 23, "1.5 eV": 28, "2 eV": 19, "3 eV": 14, "5 eV": 10}, "colour_CIELAB": {"L*": 75, "a*": 3, "b*": 1, "C*": 3}, "sunlight_absorbed_by_an_opaque_piece_percent": 47, "daylight_through_a_10_nm_film_percent": 26, "width_of_hyperbolic_range_eV": 0.0, "absorption_of_a_small_sphere_in_water_um2_per_um3": {"400 to 700 nm": 14, "700 to 1350 nm": 4.5}, "mean_interband_ε2_from_800_to_2500_nm": 26}, "structure": {"cell": {"a": 3.967, "c": 10.028}, "sites": [["Zr", "2g", 0, 0.5, 0.2476], ["Ir", "1a", 0, 0, 0], ["Ir", "2g", 0, 0.5, 0.63], ["Pt", "1b", 0.5, 0.5, 0], ["Si", "1c", 0.5, 0.5, 0.5], ["Si", "1d", 0, 0, 0.5], ["Si", "2g", 0, 0.5, 0.8588]], "relaxed_in": "r²SCAN", "starting_structure": "a calculated one from the Alexandria database"}, "ground_state": {"method": "r²SCAN", "program": "dft", "energy_above_hull_meV_per_atom": 46, "magnetic_order": "none"}, "notes_on_the_results": {"notes": ["The free electrons' plasma energy is 3.86 eV (4.1 across c and 3.2 along c). The plasmon is given for light polarised across c, where the crystal conducts best. That polarisation's ε₁ first rises through zero at 0.89 eV, but with an ε₂ of 19 that is too damped to count as a plasmon. The lowest zero that is sharp, or has little loss, is the plasmon at 21.64 eV.", "Up to 8 eV, the mean ε₂ of the transitions between bands has a local peak of 29 at 1.6 eV. For light polarised across c, the ε₂ of the transitions between bands is already over 1 at 0.3 eV, the lowest energy that is looked at, so no onset is given. A clear window, in which it stays under 1 just above the plasmon, is looked for only where the plasmon lies under 5 eV.", "At 633 nm, by axis, ε is 4.9 + 20i across c and −4.0 + 19i along c. Depending on the polarisation, it reflects 50% across c and 57% along c, a contrast of 7 points.", "The absorption of a small sphere of it in water has no strong, clear peak between 0.5 and 5 eV, but rises to 43 μm² per μm³ by 5 eV. The sphere's plasmon needs ε₁ near −3.5 and a small ε₂.", "From 6.48 eV to 7.95 eV, ε₁ is negative for one polarisation and positive for another, and that is the widest of several such stretches. But to count as hyperbolic it has to be larger in size than ε₂ in both, and no such range is 0.05 eV wide. Within that stretch it comes nearest at 6.72 eV, where ε is 0.99 + 7.6i across c and −1.1 + 8.3i along c."]}, "run_times": {"this_property": ["r²SCAN single point with independent-particle optics (10 atoms, 384 k-points, 192-point k-mesh for the optics, 134 bands, k·p interpolation between the k-points): 67 s on 4 vCPUs (AMD EPYC)."]}}